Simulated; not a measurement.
{"property": "XPS core-level shifts at a defect", "host": "diamond", "formula": "C", "space_group": "Fd-3m", "defect": "Si on a site of C next to a vacancy of C", "symbol": "Si_C–v_C(-2)", "charge": -2, "series": ["Core-level shifts of Si in diamond", "Core-level shifts of the host's atoms around a guest on a site of C next to a vacancy of C in diamond"], "method": "Every value is calculated by DFT, and not measured, in the plane-wave PAW program VASP 6.6.1. The cell has 216 sites, on a lattice from r²SCAN in our DFT code, with one mean-value k-point, a cutoff of 410 eV and the PAW files C and Si_GW. The start is the lowest state of this charge in an earlier search of many sites, shapes and spins, in r²SCAN and HSE06. Its relaxation is in the meta-GGA r²SCAN, as a closed shell. That state's bonds, charges and core levels are used to choose at most three atoms, within 5.5 Å of the defect. On that structure, r²SCAN, the screened hybrid HSE06 and the GGA PBEsol give each one's binding energy as the difference of two total energies (ΔSCF), without and with a whole core hole. Its electron leaves the cell, the valence electrons relax, and the atoms and the other core electrons are held. The hole has no spin, and there is no spin–orbit coupling. Such an energy holds a constant of the PAW file, so only its shift is given, from a reference in the same supercell. Our own code aligns each cell with the perfect one by its far atoms' core levels, and takes out the potential of a charged defect's images, as Kumagai and Oba's point charges (Phys. Rev. B 89, 195205) in the crystal's calculated static permittivity. The warm-ups start from neutral atoms' density, which in a charged cell draws a harmless warning from VASP's mixer (BRMIX).", "definitions": "A positive shift is to a higher binding energy. It's that between two peaks of one sample, with one Fermi level, in the limit of few defects. A defect that moves the Fermi level also moves all the peaks together, which isn't counted. A charged defect's own potential is counted, with no screening by free carriers or by a nearby defect of the other sign. The initial-state part is from the Kohn–Sham core level in the ground state, and the screening part is the rest, which is negative where the electrons screen the hole better than at the reference. The final state is the one that an SCF with a closed shell reached, and there are no satellites, widths or intensities. Few atoms lie beside a dilute defect, so a shift doesn't show that its peak could be seen. A small v is a vacancy.", "lab_check": "This method missed its lab check, whose mark was a mean miss of 25%. On 36 shifts of a host's atom with one or two known bonds changed, r²SCAN's mean miss was 0.63 eV, or 56% of the measured shifts' mean size (59% in HSE06 and 52% in PBEsol). Of the 34 that were measured at 0.3 eV or more, it gave 33 the right sign and 1 almost no shift, but it gave the smaller shift of Si–H in silicon the wrong sign. All are lines of O, C, Si, Ge or As, so no metal's line was checked, and none was measured at a lone defect in a bulk crystal. They are of the same bond at a surface, at an interface or in a film, where its strain, screening and charge differ. Our shift was too large in 13 of the 14 where our defect was charged (mostly O–H), and too small in 15 of the 22 where it was neutral. On 6 shifts between two forms of a guest, mostly in heavily doped or implanted samples, r²SCAN's mean miss was 2.55 eV (89%), with every sign right. Most of that miss is from two shifts in SiO₂ between forms of opposite charge, which it made about 2.5 times too large.", "known_error": "In our tests in r²SCAN, a cell about twice as large moved 35 shifts at 16 charged defects by a mean 0.02 eV (1.5% of their mean size) and at most 0.08, and 12 shifts at 6 neutral ones by a mean 0.04 eV (6%) and at most 0.15, at a deep defect in silicon. A cutoff of 600 eV with harder PAW files for the light elements moved 20 shifts by a mean 0.01 eV (0.7%). Like atoms' core levels in the perfect cells differ by up to 0.04 eV, and mostly by under 0.01, so a shift of under 0.1 eV means little. Searching 61 defects again, with three times the random moves, found a lower state at 7 of their 183 stable charges (4%).", "notes": ["With one k-point, atoms that should be alike beside a deep defect in silicon can differ in their places and shifts, and the most shifted of them is the one given. This host has shown the same error.", "In our tests on a few gas molecules, the frozen core of this PAW file for Si made Si 2p shifts about 10% larger than all-electron ΔSCF's in PySCF with bonds to F or Cl, and about 20% with bonds to O."], "lines": [{"line": "Si 2p", "atom": "Si1", "which": "the defect's own Si", "neighbours_in_r²SCAN": "6 C at 1.95 to 1.96 Å", "against": "the line of Si_C(0) in the same crystal", "shift_eV": {"r²SCAN": -1.88, "HSE06": -1.87, "PBEsol": -1.93}, "agreement_between_methods": "The three methods agree on the sign. They span 0.06 eV, or 3% of their mean size.", "parts_in_r²SCAN_eV": {"initial_state": -1.56, "screening": -0.32}, "alignment_and_images_included_in_r²SCAN_eV": -1.33, "reference_sites_in_r²SCAN": [{"neighbours": "4 C at 1.72 Å"}]}, {"line": "C 1s", "atom": "C4", "which": "the C whose bonds the defect changes most, or one of several such, which is on or near a site of its own, 2.0 Å from the nearest part of the defect", "neighbours_in_r²SCAN": "3 C at 1.51 to 1.55 Å and 1 Si at 1.96 Å", "against": "the line of C in the perfect crystal", "shift_eV": {"r²SCAN": -3.45, "HSE06": -3.51, "PBEsol": -3.38}, "agreement_between_methods": "The three methods agree on the sign. They span 0.13 eV, or 4% of their mean size.", "parts_in_r²SCAN_eV": {"initial_state": -3.38, "screening": -0.07}, "alignment_and_images_included_in_r²SCAN_eV": -1.22, "reference_sites_in_r²SCAN": [{"neighbours": "4 C at 1.54 Å"}]}], "structure_in_r²SCAN": {"shape": "One Si lies about midway between a 4-fold site of C and a 4-fold site of C, both empty, with 6 C at 1.95 to 1.96 Å.", "largest_force_eV_per_Å": 0.03, "triplet_above_the_closed_shell_at_this_structure_and_k_point_eV": 3.77, "nearest_and_most_shifted_atoms": {"columns": "atom, x, y and z (Å from the defect's middle), and initial-state shift (eV; C 1s and Si 2p) from its own site in the perfect crystal, or for one of the defect's own atoms from its reference", "rows": ["Si1 0.000 0.000 0.000 -1.56", "C2 1.325 1.326 -0.555 -3.38", "C3 1.325 -0.555 1.326 -3.38", "C4 -1.325 -1.326 0.554 -3.38", "C5 -1.325 0.555 -1.326 -3.38", "C6 -0.553 1.327 1.327 -3.38", "C7 0.553 -1.327 -1.327 -3.38", "C8 -1.379 0.456 2.251 -1.79", "C9 1.379 -2.251 -0.456 -1.79", "C10 1.379 -0.456 -2.251 -1.79", "C11 -1.379 2.251 0.456 -1.79", "C12 2.251 -1.379 0.456 -1.79", "C13 2.251 0.456 -1.379 -1.79", "C14 -2.251 1.379 -0.456 -1.79", "C15 -2.251 -0.456 1.379 -1.79", "C16 -0.456 1.380 -2.251 -1.79", "C17 -0.456 -2.251 1.380 -1.79"]}, "references": {"Si_C(0)": "One Si lies on a 4-fold site of C, with 4 C at 1.72 Å."}, "primitive_cell_Å": ["0.0000 1.7799 -1.7799", "-1.7799 -1.7799 0.0000", "0.0000 1.7799 1.7799"], "supercell_matrix": [[-3, 0, 3], [-3, 0, -3], [-3, -6, -3]], "nearest_image_Å": 10.7}, "run_times": ["r²SCAN relaxation in VASP, with core levels and a triplet's single point (215 atoms): 194 s on 16 vCPUs (AMD EPYC).", "r²SCAN relaxation of the perfect cell in VASP, with core levels and Bader charges (216 atoms): 156 s on 16 vCPUs (AMD EPYC).", "r²SCAN relaxation in VASP, with core levels, a triplet's single point and Bader charges (216 atoms): 265 s on 16 vCPUs (AMD EPYC).", "r²SCAN single point in VASP, and its Bader charges in critic2 (216 atoms): 141 s on 16 vCPUs (AMD EPYC).", "r²SCAN single points without a core hole and with each, in VASP, from a semilocal warm-up, 3 runs (215 to 216 atoms): 120 to 244 s each on 16 vCPUs (AMD EPYC, Intel Xeon).", "HSE06 single point without a core hole, in VASP, from a semilocal warm-up, 3 runs (215 to 216 atoms): 224 to 385 s each on 16 vCPUs (AMD EPYC, Intel Xeon).", "HSE06 single point with a core hole, in VASP, from a semilocal warm-up, 4 runs (215 to 216 atoms): 319 to 407 s each on 16 vCPUs (AMD EPYC).", "PBEsol single points without a core hole and with each, in VASP, from a semilocal warm-up, 3 runs (215 to 216 atoms): 136 to 156 s each on 16 vCPUs (AMD EPYC, Intel Xeon).", "PBEsol single point without a core hole, in VASP, from a semilocal warm-up (216 atoms): 80 s on 16 vCPUs (AMD EPYC)."]}